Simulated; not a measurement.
{"material": "amorphous Ge₁₇Si₁₅As₈Se₆₀", "nominal_atomic_percent": {"As": 8.0, "Ge": 17.0, "Se": 60.0, "Si": 15.0}, "how_its_cells_were_made": "A learned potential (a NEP) cooled 6 melts of about 100 atoms (starting temperature 1200 K) at 0.7 K/ps, under 0.3 GPa, and another, PET-MAD, annealed them. VASP, in r²SCAN+rVV10 without spin, then relaxed each glass's atoms and volume at 0 K. The melts were cooled under a load, which was chosen to bring six trial glasses near their measured densities. So fast a quench leaves more disorder than a real glass has, and the composition may really crystallise or unmix.", "cell": "Number 1 of 6. One cell's values scatter about the glass's.", "atoms_in_the_cell": {"As": 8, "Ge": 17, "Se": 60, "Si": 15}, "structure": {"method": "A learned potential's quench, last relaxed in r²SCAN+rVV10 by our DFT code.", "cubic_cell_side_angstrom": 14.523, "positions_angstrom": {"As": [[2.9, 2.46, 5.68], [2.27, 4.02, 3.89], [8.04, 11.72, 0.69], [4.88, 0.2, 8.81], [10.0, 10.15, 5.89], [10.4, 12.26, 0.2], [13.88, 8.74, 13.73], [3.5, 12.92, 9.97]], "Ge": [[3.32, 12.23, 4.11], [0.94, 9.71, 10.76], [8.48, 1.85, 13.02], [0.11, 8.72, 6.76], [4.49, 1.14, 4.4], [2.97, 11.63, 7.85], [0.24, 10.63, 3.7], [11.75, 12.39, 3.1], [3.94, 9.52, 8.8], [2.99, 1.78, 0.44], [5.72, 11.95, 10.12], [2.17, 7.52, 5.9], [6.52, 3.67, 5.85], [10.55, 13.56, 12.6], [0.25, 2.47, 3.35], [1.99, 13.66, 2.32], [5.42, 0.1, 12.61]], "Se": [[6.21, 6.54, 14.4], [10.36, 2.42, 14.34], [3.72, 7.36, 7.74], [0.32, 11.66, 12.04], [10.56, 0.57, 8.06], [10.42, 2.95, 4.86], [3.22, 9.36, 11.12], [1.0, 5.48, 5.38], [4.03, 5.15, 11.23], [9.08, 0.36, 11.31], [6.24, 9.73, 9.48], [10.04, 11.63, 7.77], [11.47, 5.51, 12.1], [12.38, 13.28, 5.24], [12.79, 14.44, 12.72], [2.44, 6.96, 14.21], [3.13, 0.09, 13.29], [5.54, 1.56, 10.75], [7.67, 5.62, 5.16], [4.66, 10.21, 4.39], [11.06, 11.84, 11.01], [1.04, 4.0, 12.69], [4.8, 9.69, 0.58], [4.26, 6.79, 3.03], [4.21, 0.43, 2.09], [0.73, 2.02, 0.96], [6.54, 2.28, 3.95], [12.8, 2.64, 10.22], [6.79, 0.95, 14.4], [1.43, 11.56, 5.51], [6.29, 12.41, 12.4], [0.82, 5.24, 9.1], [14.28, 7.8, 11.5], [10.96, 10.16, 2.71], [13.94, 2.14, 6.95], [13.82, 12.05, 2.0], [10.44, 13.96, 1.91], [1.52, 9.12, 2.38], [9.78, 5.96, 0.6], [8.2, 9.82, 13.67], [13.81, 13.6, 9.02], [4.33, 3.74, 0.21], [6.82, 13.34, 8.54], [8.68, 14.29, 5.33], [4.84, 13.56, 5.45], [0.63, 10.51, 8.49], [12.95, 7.68, 8.15], [11.49, 9.06, 13.5], [11.22, 6.53, 4.78], [8.05, 4.01, 12.16], [1.22, 0.35, 4.32], [13.18, 9.43, 5.02], [10.32, 5.15, 7.93], [7.73, 2.65, 7.67], [13.53, 6.72, 0.49], [2.04, 2.05, 9.71], [7.84, 8.32, 2.52], [8.05, 11.13, 4.78], [9.21, 8.4, 7.34], [4.45, 4.06, 6.81]], "Si": [[3.14, 8.58, 3.91], [12.8, 1.08, 8.6], [6.83, 8.64, 0.5], [9.8, 4.99, 5.71], [3.01, 4.94, 13.29], [9.28, 1.71, 6.34], [8.69, 10.41, 2.69], [13.11, 12.85, 11.13], [0.16, 3.09, 8.92], [9.92, 4.47, 13.39], [11.53, 6.84, 13.97], [11.08, 7.11, 7.0], [2.09, 4.13, 10.67], [4.33, 7.47, 0.83], [10.45, 13.39, 6.43]]}}, "density": {"method": "The volume that VASP's r²SCAN+rVV10 gave after the learned potential's quench.", "known_error": "It was about 4% under the measured density in 32 chalcogenide glasses and films.", "g_per_cm3": 3.79}, "thermal_conductivity": {"method": "Calculated by the harmonic theory of Allen and Feldman, in r²SCAN+rVV10 without spin, by our plane-wave PAW DFT code. That relaxed the cell's atoms again at its volume, to 0.003 eV/Å, and found its force constants by perturbation theory, at 300 eV and Γ. They were interpolated to 4×4×4 wavevectors, with the long-ranged forces of the Born charges. A mode's diffusivity sums its couplings to the others by the heat flux, and we gave that sum's delta function a Gaussian's standard deviation of 0.46 meV, which is four spacings of the lower half of the modes. The modes have Bose–Einstein statistics, and the structure is frozen at every temperature. Anharmonicity, the long free paths of sound waves, any electrons' heat and a film's interfaces are left out.", "known_error": "It usually reads low, and it failed its check on changes. For about 35 chalcogenide glasses and films at room temperature, it gave a median of about 0.75 of the measured value, and 0.6 to 1.15 for eight in ten. Most bulk selenides read about 0.7, as did Ge₂Sb₂Te₅, the best-measured film, while one laboratory's films and two Te-rich glasses mostly read high. It followed the changes among bulk Ge–Ga–Se glasses, but among like tellurides it did worse than assuming none. Other temperatures are unchecked, and many such glasses soften or crystallise below 600 K.", "at_300_k_w_per_m_k": 0.154, "along_x_y_and_z_at_300_k_w_per_m_k": [0.142, 0.192, 0.129], "by_temperature_w_per_m_k": {"100 K": 0.134, "150 K": 0.144, "200 K": 0.15, "250 K": 0.153, "300 K": 0.154, "400 K": 0.156, "500 K": 0.157, "600 K": 0.158}}, "dielectric_response": {"method": "Perturbation theory in r²SCAN+rVV10 by our DFT code, on one shifted k-point, with the ions' part from the harmonic modes at Γ. One soft mode can dominate that part in a cell.", "known_error": "These weren't checked against measurements, and defect levels in a quenched cell's gap can inflate them. In 99 chalcogenide cells the electronic constant was a median 6% above that of a method in VASP, and the static one 9%.", "electronic_dielectric_constant": 5.99, "static_dielectric_constant": 8.03, "mean_born_charges_e": {"As": 0.78, "Ge": 1.97, "Se": -1.24, "Si": 2.3}}, "run_times": ["r²SCAN+rVV10 relaxation, perturbation theory with a field and Allen–Feldman sums in our DFT code (100 atoms): 947 s on 16 vCPUs (AMD EPYC)."]}